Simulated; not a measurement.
{"formula": "Pt12ZnGa3", "space_group": "P4/mmm", "property": "Bader charges", "method": {"name": "r²SCAN, with Bader's analysis of the density", "program": "our DFT code", "known_error": "In our tests on over 100 crystals, our DFT code's and VASP's mean charges of an element differed by 0.01 e in the median, and by about 0.3 e at most, in perchlorates, where our DFT code's match a calculation with all the electrons."}, "notes": ["Sites are numbered by element in the order of the structure's list, and are given only where an element's atoms differ by 0.05 e or more.", "A Bader charge is not an oxidation state: in a salt it's usually smaller, and in an alloy it also counts how the atoms share the space.", "Our own script averages the atoms' charges, and gives any maximum of the density on a bond between two like atoms of a non-metal or metalloid to those atoms.", "Electrons between the atoms, as in an electride, count as an atom's unless the density has a maximum there.", "The values leave out spin–orbit coupling."], "structure": {"cell": {"a": 3.905, "c": 15.619}, "sites": [["Pt", "1a", 0, 0, 0], ["Pt", "1b", 0, 0, 0.5], ["Pt", "2g", 0, 0, 0.2502], ["Pt", "4i", 0, 0.5, 0.1248], ["Pt", "4i", 0, 0.5, 0.3748], ["Zn", "1c", 0.5, 0.5, 0], ["Ga", "1d", 0.5, 0.5, 0.5], ["Ga", "2h", 0.5, 0.5, 0.2484]], "relaxed_in": "r²SCAN", "starting_structure": "a calculated one from the Alexandria database"}, "values": {"mean_charges_e": {"Pt": -0.32, "Zn": 0.81, "Ga": 1.0}, "charges_of_unlike_sites_e": {"Pt1": -0.27, "Pt2": -0.33, "Pt3": -0.33, "Pt4": -0.31, "Pt5": -0.33}, "mean_basin_volumes_Å3": {"Pt": 16.5, "Zn": 9.8, "Ga": 10.2}}, "ground_state": {"method": "r²SCAN", "program": "our DFT code", "energy_above_hull_meV_per_atom": 19, "magnetic_order": "none"}, "run_times": {"this_property": ["Our DFT code, r²SCAN single point with Bader charges (16 atoms, 864 k-points): 41 s on 16 vCPUs (Intel Xeon)."]}}